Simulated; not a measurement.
{"formula": "K6MnSe4", "space_group": "P6_3mc", "property": "phonon spectrum", "method": {"name": "harmonic phonons by finite displacements in r²SCAN+rVV10", "program": "The DFT code for the forces and phonopy 4.13 for the interpolation, with our own scripts for the force constants and sums", "known_error": "In our tests of r²SCAN on magnetic insulators, mostly with a U, the highest optical frequency at Γ, without any longitudinal shift, was typically 1% from the measured one and at worst 35% (17 crystals), and the entropy, which lacks the spins' part, up to 22% too low (4)."}, "notes": ["The force constants are from frozen waves at 4 distinct wavevectors, on a superlattice that is at least 15 Å across.", "The LO–TO splitting is from Born charges and ε∞ found by perturbation theory with PBEsol+U, on the crystal as relaxed in PBEsol+U, with a U of 3.9 eV on Mn, so the longitudinal modes and the highest frequency are less sure than the rest.", "The optical frequencies at Γ are without the shift of the longitudinal modes.", "The sums over the modes are given whether or not the crystal survives to each temperature, and leave out anharmonicity, thermal expansion and the spins' part.", "An instability between the calculated wavevectors could be missed, as could a weak one to a uniform strain.", "The Debye temperature is that of a Debye spectrum with the same mean frequency, and can lie far from the usual one, which rests on the sound waves.", "The dispersion's lines are in the reciprocal axes of the conventional cell, and run from Γ up to the wave that doubles the primitive cell. A point with * is interpolated, which is least sure for the lowest branches, and can make a real mode imaginary. At ζ = 0 the longitudinal modes have their shift for that direction.", "The remaining notes are on the crystal's structure and ground state.", "Without a U, the gap in r²SCAN+rVV10 of a compound with moments on an open d shell can be several times too narrow.", "r²SCAN+rVV10 can choose the wrong magnetic order, or give one to a crystal that really has none."], "values": {"has_imaginary_modes": false, "highest_frequency_cm-1": 220, "optical_frequencies_at_gamma_cm-1": [52, 52, 63, 63, 65, 65, 66, 69, 74, 76, 76, 78, 78, 90, 90, 92, 92, 92, 95, 97, 102, 102, 103, 103, 104, 104, 107, 109, 109, 111, 111, 111, 118, 121, 121, 121, 121, 125, 125, 131, 131, 132, 134, 134, 135, 138, 143, 143, 146, 153, 158, 158, 162, 163, 166, 166, 170, 195, 197, 198, 198, 207, 207], "highest_longitudinal_frequency_at_gamma_cm-1": 220, "frequencies_at_zone_boundary_cm-1": {"M": [29, 32, 43, 45, 59, 60, 60, 63, 66, 71, 73, 76, 78, 82, 84, 85, 86, 88, 90, 91, 91, 92, 94, 95, 100, 103, 103, 104, 105, 106, 108, 110, 110, 111, 113, 114, 115, 122, 122, 124, 125, 128, 128, 129, 134, 134, 134, 138, 140, 142, 144, 146, 152, 154, 156, 159, 164, 164, 179, 182, 195, 196, 200, 202, 205, 220], "A": [33, 33, 33, 33, 54, 54, 54, 54, 56, 56, 72, 72, 72, 72, 72, 72, 87, 87, 94, 94, 94, 94, 99, 99, 99, 99, 105, 105, 105, 105, 114, 114, 117, 117, 117, 117, 122, 122, 122, 122, 128, 128, 128, 128, 136, 136, 136, 136, 141, 141, 150, 150, 158, 158, 162, 162, 162, 162, 168, 168, 203, 203, 203, 203, 207, 207], "L": [40, 40, 41, 41, 44, 44, 51, 51, 64, 64, 73, 73, 79, 79, 87, 87, 87, 87, 90, 90, 92, 92, 95, 95, 100, 100, 104, 104, 107, 107, 110, 110, 117, 117, 119, 119, 120, 120, 124, 124, 124, 124, 128, 128, 136, 136, 137, 137, 140, 140, 144, 144, 148, 148, 158, 158, 164, 164, 181, 181, 201, 201, 202, 202, 210, 210]}, "dispersion_cm-1": {"(ζ, 0, 0)": {"ζ = 0": [0, 0, 0, 52, 52, 63, 63, 65, 65, 66, 69, 74, 76, 76, 78, 78, 90, 90, 92, 92, 92, 95, 97, 102, 102, 103, 103, 105, 105, 107, 109, 109, 111, 111, 116, 118, 121, 121, 121, 121, 125, 125, 131, 132, 132, 134, 135, 139, 143, 143, 146, 148, 153, 158, 158, 162, 163, 166, 170, 177, 195, 197, 198, 198, 207, 220], "ζ = 1/4*": [18, 19, 34, 49, 55, 58, 61, 64, 64, 69, 72, 74, 78, 78, 82, 85, 89, 90, 91, 91, 91, 94, 95, 96, 101, 103, 103, 104, 105, 108, 110, 110, 111, 112, 112, 116, 117, 121, 122, 123, 124, 127, 130, 131, 132, 133, 137, 139, 141, 143, 144, 148, 155, 156, 157, 157, 164, 165, 175, 180, 195, 196, 199, 200, 206, 220], "ζ = 1/2": [29, 32, 43, 45, 59, 60, 60, 63, 66, 71, 73, 76, 78, 82, 84, 85, 86, 88, 90, 91, 91, 92, 94, 95, 100, 103, 103, 104, 105, 106, 108, 110, 110, 111, 113, 114, 115, 122, 122, 124, 125, 128, 128, 129, 134, 134, 134, 138, 140, 142, 144, 146, 152, 154, 156, 159, 164, 164, 179, 182, 195, 196, 200, 202, 205, 220]}, "(ζ, ζ, 0)": {"ζ = 0": [0, 0, 0, 52, 52, 63, 63, 65, 65, 66, 69, 74, 76, 76, 78, 78, 90, 90, 92, 92, 92, 95, 97, 102, 102, 103, 103, 105, 105, 107, 109, 109, 111, 111, 116, 118, 121, 121, 121, 121, 125, 125, 131, 132, 132, 134, 135, 139, 143, 143, 146, 148, 153, 158, 158, 162, 163, 166, 170, 177, 195, 197, 198, 198, 207, 220], "ζ = 1/3*": [38, 38, 44, 45, 45, 59, 61, 68, 68, 74, 76, 76, 78, 81, 81, 85, 88, 88, 90, 91, 92, 92, 95, 95, 98, 98, 103, 104, 107, 107, 108, 108, 108, 110, 114, 114, 120, 120, 120, 127, 127, 128, 128, 128, 134, 134, 136, 136, 142, 143, 143, 144, 150, 150, 158, 160, 165, 165, 181, 181, 195, 195, 200, 204, 204, 219], "ζ = 1/2": [29, 32, 43, 45, 59, 60, 60, 63, 66, 71, 73, 76, 78, 82, 84, 85, 86, 88, 90, 91, 91, 92, 94, 95, 100, 103, 103, 104, 105, 106, 108, 110, 110, 111, 113, 114, 115, 122, 122, 124, 125, 128, 128, 129, 134, 134, 134, 138, 140, 142, 144, 146, 152, 154, 156, 159, 164, 164, 179, 182, 195, 196, 200, 202, 205, 220]}, "(0, 0, ζ)": {"ζ = 0": [0, 0, 0, 52, 52, 63, 63, 65, 65, 66, 69, 74, 76, 76, 78, 78, 90, 90, 92, 92, 95, 95, 97, 102, 102, 103, 103, 105, 105, 109, 109, 110, 111, 111, 112, 119, 121, 121, 121, 121, 125, 125, 131, 131, 132, 134, 134, 135, 143, 143, 146, 153, 158, 158, 161, 163, 163, 166, 166, 170, 197, 198, 198, 207, 207, 212], "ζ = 1/4*": [19, 19, 33, 49, 49, 54, 54, 60, 60, 63, 70, 70, 70, 73, 78, 78, 92, 92, 93, 95, 97, 97, 97, 98, 98, 98, 100, 102, 106, 106, 113, 113, 115, 115, 115, 121, 121, 123, 123, 123, 126, 126, 130, 131, 131, 134, 134, 139, 140, 140, 147, 155, 158, 160, 160, 161, 164, 164, 165, 171, 199, 199, 201, 206, 206, 211], "ζ = 1/2": [33, 33, 33, 33, 54, 54, 54, 54, 56, 56, 72, 72, 72, 72, 72, 72, 87, 87, 94, 94, 94, 94, 99, 99, 99, 99, 105, 105, 105, 105, 114, 114, 117, 117, 117, 117, 122, 122, 122, 122, 128, 128, 128, 128, 136, 136, 136, 136, 141, 141, 150, 150, 158, 158, 162, 162, 162, 162, 168, 168, 203, 203, 203, 203, 207, 207]}}, "density_of_states": {"bin_width_cm-1": 20, "percent_of_modes": [0, 3, 8, 10, 17, 17, 18, 11, 5, 4, 7]}, "mean_frequency_cm-1": 116, "mean_frequency_by_element_cm-1": {"K": 113, "Mn": 161, "Se": 108}, "debye_temperature_of_the_mean_frequency_K": 222, "widest_gap_cm-1": 13, "branch_groups": [{"branches": 60, "range_cm-1": [0, 182], "kinetic_energy_percent": {"K": 59, "Se": 37}}, {"branches": 6, "range_cm-1": [195, 220], "kinetic_energy_percent": {"Mn": 63, "Se": 32}}], "zero_point_energy_meV_per_atom": 21.5, "vibrational_free_energy_meV_per_atom": {"50 K": 20, "100 K": 14, "200 K": -12, "298 K": -51, "600 K": -212, "1000 K": -486}, "vibrational_entropy_J_per_K_mol_atoms": {"50 K": 6.4, "100 K": 17.4, "200 K": 32.5, "298 K": 42.0, "600 K": 59.2, "1000 K": 71.9}, "isochoric_heat_capacity_J_per_K_mol_atoms": {"50 K": 11.5, "100 K": 19.6, "200 K": 23.4, "298 K": 24.2, "600 K": 24.8, "1000 K": 24.9}, "isochoric_specific_heat_at_298_K_J_per_g_K": 0.44, "mean_on_site_force_constant_N_per_m": {"K": 32, "Mn": 95, "Se": 64}, "rms_displacement_along_one_axis_at_298_K_Å": {"K": 0.16, "Mn": 0.123, "Se": 0.135}, "rms_displacement_along_one_axis_at_0_K_Å": {"K": 0.066, "Mn": 0.05, "Se": 0.05}, "rms_displacement_by_axis_at_298_K_Å": {"K": {"c": 0.169, "perpendicular to c": 0.155}, "Mn": {"c": 0.132, "perpendicular to c": 0.118}, "Se": {"c": 0.142, "perpendicular to c": 0.131}}}, "structure": {"cell": {"a": 10.207, "c": 7.835}, "sites": [["K", "6c", 0.1472, 0.8528, 0], ["K", "6c", 0.4732, 0.5268, 0.3186], ["Mn", "2b", "1/3", "2/3", 0.7016], ["Se", "2b", "1/3", "2/3", 0.0299], ["Se", "6c", 0.1948, 0.8052, 0.601]], "relaxed_in": "r²SCAN+rVV10", "starting_structure": "a measured one from the Crystallography Open Database"}, "ground_state": {"method": "r²SCAN+rVV10", "program": "dft", "energy_above_hull_meV_per_atom": 0, "magnetic_order": "antiferromagnetic"}, "notes_on_the_results": {"notes": ["The zone's boundary is listed only where a wave doubles the cell. The softest mode there has 54% of its kinetic energy on Se, 35% on K and 11% on Mn, and moves the atoms mostly perpendicular to c.", "The forces are those of its calculated antiferromagnetic order at 0 K.", "The remaining notes are on the crystal's structure and ground state.", "The spins lie 7.1 Å or more apart and hardly couple, so they would be paramagnetic at all but the lowest temperatures."]}, "run_times": {"this_property": ["r²SCAN+rVV10 single point, 63 runs (spin-polarised): from 37 s (22 atoms, 48 k-points) to 3.4 min (44 atoms, 24 k-points) on 16 vCPUs, summing to 1.8 h.", "PBEsol+U single point (22 atoms, 3×3×3 k-mesh, spin-polarised): 45 s on 4 vCPUs (AMD EPYC).", "PBEsol+U single point (22 atoms, 80 k-points, spin-polarised): 22 s on 16 vCPUs (AMD EPYC).", "PBEsol+U relaxation (22 atoms, 3×3×3 k-mesh, spin-polarised, 4 steps): 20 s on 16 vCPUs (AMD EPYC).", "PBEsol+U single point with band energies, 2 runs (22 atoms, 80 k-points, spin-polarised): 33 s (bands at 16 k-points) and 39 s (bands at 28 k-points) on 16 vCPUs (AMD EPYC).", "PBEsol+U DFPT permittivity and Born charges with their ground state (22 atoms, 36 k-points, further k-points of its own for the field's response, spin-polarised): 1.8 min on 16 vCPUs (AMD EPYC).", "phonopy, phonon spectrum and thermal properties from given force constants (22 atoms): 5 s on 4 vCPUs (AMD EPYC).", "phonopy, phonon density of states from given force constants (22 atoms): 3 s on 4 vCPUs (AMD EPYC).", "phonopy, phonon dispersion from given force constants (22 atoms): 3 s on 4 vCPUs (AMD EPYC).", "Together these used 30 vCPU-hours."]}}